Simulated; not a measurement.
{"formula": "Sc6Se2S3", "space_group": "C2/m", "property": "plasma frequency and Fermi velocity", "method": {"name": "r²SCAN", "program": "The DFT code and BoltzTraP2 26.3.1", "known_error": "In our tests on 28 metals, its plasma frequencies missed the measured ones by 13% in the median and were mostly too high, most of all in the magnets Fe and FeSn, at 1.7 and 2.6 times the measured."}, "notes": ["BoltzTraP2 interpolated the bands from 1957 irreducible k-points. The sums over the Fermi surface are at 300 K, without spin–orbit coupling. The plasma frequency is Drude's, unscreened. All electrons are taken to have one mean free path λ, which isn't calculated. Correlations that make electrons heavier are left out."], "structure": {"cell": {"a": 6.404, "b": 11.106, "c": 6.496, "beta": 109.42}, "sites": [["Sc", "4i", 0.2583, 0, 0.2765], ["Sc", "8j", 0.2447, 0.166, 0.732], ["Se", "4g", 0, 0.1652, 0], ["S", "2c", 0, 0, 0.5], ["S", "4h", 0, 0.3305, 0.5]], "relaxed_in": "r²SCAN", "starting_structure": "a calculated one from the Alexandria database"}, "values": {"plasma_frequency_eV": 2.53, "rms_fermi_velocity_1e5_m_per_s": 3.25, "resistivity_times_mean_free_path_1e-16_ohm_m2": 28.2, "lowest_plasma_frequency_eV": 1.93, "highest_plasma_frequency_eV": 2.83, "resistivity_times_mean_free_path_along_best_axis_1e-16_ohm_m2": 22.2, "resistivity_times_mean_free_path_along_worst_axis_1e-16_ohm_m2": 44.5}, "ground_state": {"method": "r²SCAN", "program": "dft", "energy_above_hull_meV_per_atom": 53, "magnetic_order": "none"}, "notes_on_the_results": {"notes": ["The plasma frequency is 2.83 eV along b, 2.72 at 10° from a and 1.93 at 10° from the normal to the ab plane, with a root mean square of 2.53.", "The resistivity times λ is 22.2 × 10⁻¹⁶ Ω m² along b, 25.6 at 11° from a and 44.5 at 11° from the normal to the ab plane, with a harmonic mean of 28.2."]}, "run_times": {"this_property": ["r²SCAN single point with band energies, 7 runs (11 atoms, 6×6×6 k-mesh): from 12 s (bands at 109 k-points) to 49 s (bands at 1,957 k-points) on 16 vCPUs (AMD EPYC), summing to 2.5 min.", "BoltzTraP2, band interpolation and Boltzmann transport, 4 runs (11 atoms): from 3 s (6 bands, 109 irreducible k-points) to 18 s (7 bands, 1,957 irreducible k-points) on 4 vCPUs, summing to 30 s.", "Together these used 42 vCPU-minutes."]}}